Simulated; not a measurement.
{"material": "amorphous SiO₂/largely crystalline HfO₂ with an oxide layer of 75% In and 25% Ho", "family": "dipole layers between amorphous silica and largely crystalline hafnia", "design": {"dopant": "Ho", "codopant": "In", "share": 75}, "added_cations_1e14_per_cm2": {"Ho": 1.81, "In": 5.44}, "method": "Learned potentials made this structure. NEP89 quenched the two films, and PET-MAD relaxed them, and then, with every mass set to 25 u, melted the middle of the stack at 5000 K, held it at 3200 K for 4.5 ps, cooled it to 1400 K in 9 ps and then to 100 K, and relaxed it. r²SCAN in our DFT code at 500 eV (PAW, Γ point, dipole correction) then relaxed it for up to 12 steps, towards 0.12 eV/Å. Atoms tagged 0 stayed where the potentials put them, and those tagged 2 moved as one body. The undoped stacks' and crystalline oxides' values were calculated beforehand in our DFT code, with the same PAW files. A threshold shift is the vacuum step of a blank, which is the same stack with a layer of HfO₂, less this stack's. The learned potential is poor for open 4f shells, so it melted Y in place of Ho, and only the DFT relaxation tells the two apart. There Ho is trivalent, with its 4f electrons held in the core, so their levels are left out of the gap.", "check_against_measurements": "This method missed its check: for six elements, differences between mean shifts were 0.32 V off, where 0.25 was allowed and predicting no change gives 0.44. That supports a large change's direction, and not its size. The other quantities are unchecked. No measured shift was compared for Ho. No measured shift was compared for In.", "limits": "There is no silicon channel, gate metal or fixed charge, and the layer was put at the interface by hand. The potentials have no explicit long-range electrostatics. PET-MAD's energies favour large dipoles more than r²SCAN's do, so it probably exaggerates differences between layers. The slab's free faces can set its gap. The melt's height is fixed by an assumed volume for each oxide, which the added thickness mostly repeats.", "note": "This is one small glass. Its step scatters from glass to glass by 0.6 to 1.2 V, depending on the layer, so only the mean of many is a prediction. A state's shares are as our DFT code divides it among the atoms, and another division would give other shares.", "caution": "Some of these results are doubtful; see the notes after them.", "zero_of_the_shifts": "The blank only adds HfO₂ to HfO₂, which should shift nothing, yet its vacuum step lies 0.26 ± 0.05 V from that of the stack with no layer, for an unknown cause. So the zero of these shifts is unsure by about that much, and those from the blank were mostly more negative than the measured ones. This layer's mean shift is negative from the blank and positive from the stack with no layer, so the calculation doesn't show which way it moves a threshold.", "threshold_shift_of_all_cells_V": {"mean": -0.193, "standard_error": 0.067, "cells": 126, "mean_from_the_stack_with_no_layer": 0.059}, "r2SCAN": {"vacuum_step_hafnia_less_silica_eV": -1.073, "slab_gap_eV": 2.608, "highest_filled_state_shares": {"Si": 0.0, "O": 0.96, "Hf": 0.01, "In": 0.03, "Ho": 0.0}, "lowest_empty_state_shares": {"Si": 0.02, "O": 0.57, "Hf": 0.08, "In": 0.32, "Ho": 0.01}, "threshold_shift_V": -0.087, "largest_force_left_eV_per_angstrom": 0.119, "dopants": {"Ho": {"effective_coordination_number": 6.06, "oxygen_bond_angstrom": 2.316, "share_of_its_oxygens_on_Si": 0.31, "share_of_its_oxygens_on_Hf": 0.69}, "In": {"effective_coordination_number": 4.3, "oxygen_bond_angstrom": 2.11, "share_of_its_oxygens_on_Si": 0.3, "share_of_its_oxygens_on_Hf": 0.7}}, "Si_O_Si_bridges": 43, "oxygens_on_one_Si": 10, "O_O_bonds": 0}, "structure_from_the_learned_potentials": {"cell_angstrom": [10.5, 10.5, 30.0], "elements": "Si Si O O Si O Si O Si Si O O O O O O Si O O Si O O Si O O O O O Si O O O O Si O O Si Si O O Si O Si Si O O Si Si O O O O O O Si O O O O O O O Si O O Si O Si Si O O Si O O O O O O Hf O Hf O O O Hf O O O O O O O Hf O O Hf O O O Hf O Hf Hf Hf Hf O Hf O Hf Hf O Hf O O O O O Hf O O Hf Hf O O Hf Hf O O O O O O O O O Hf Hf O O O Hf O Hf Hf O O O O O In In O Ho O O O Ho In In In O O In O", "tags": "01010000111000011101111001001111111001100001110001010110001110011110111022211112211121111122122211112122122121122121211221212111121112221121111211111111111111111111", "positions_angstrom": [[4.026, 0.804, 6.458], [7.467, 3.659, 12.284], [7.85, 9.579, 5.612], [7.784, 6.498, 10.273], [6.425, 9.243, 6.37], [7.815, 1.216, 8.826], [9.622, 6.257, 6.287], [5.628, 2.714, 9.105], [4.991, 8.076, 11.161], [2.347, 1.652, 11.469], [1.907, 5.426, 11.786], [0.784, 2.546, 5.767], [5.471, 4.987, 5.818], [0.204, 5.222, 5.587], [9.85, 6.064, 7.906], [5.574, 7.823, 9.658], [6.86, 2.042, 9.924], [1.77, 9.746, 9.624], [6.724, 6.075, 7.879], [6.417, 6.45, 9.388], [0.026, 4.444, 10.116], [2.314, 1.756, 9.85], [0.688, 4.326, 11.606], [9.876, 7.841, 5.94], [8.093, 5.905, 5.778], [4.758, 9.594, 11.714], [2.8, 4.302, 5.706], [1.184, 4.244, 7.78], [7.56, 6.708, 11.863], [6.239, 1.093, 11.104], [1.554, 6.391, 9.395], [10.104, 9.943, 11.302], [8.397, 2.731, 13.249], [4.673, 4.011, 9.444], [5.601, 5.216, 10.008], [3.598, 0.368, 7.991], [8.024, 10.09, 8.735], [2.099, 6.77, 10.89], [6.348, 7.377, 14.885], [4.524, 2.376, 6.302], [1.084, 0.961, 6.07], [5.212, 10.276, 5.986], [9.383, 9.387, 6.182], [8.66, 9.394, 11.712], [7.672, 5.296, 12.672], [3.655, 3.823, 10.664], [1.238, 4.073, 6.168], [2.177, 0.593, 8.78], [4.113, 4.438, 7.959], [1.868, 0.198, 12.015], [6.049, 7.687, 5.971], [3.622, 7.221, 11.143], [2.629, 0.649, 5.59], [7.938, 9.462, 10.246], [5.164, 0.616, 12.236], [6.734, 9.429, 7.972], [9.28, 9.691, 7.787], [1.032, 0.646, 7.658], [7.695, 3.211, 10.727], [1.271, 2.79, 11.914], [1.255, 8.01, 11.506], [10.432, 10.447, 5.489], [4.257, 4.004, 6.402], [5.644, 0.707, 13.797], [5.978, 3.458, 12.823], [1.144, 9.562, 11.111], [3.85, 1.656, 12.139], [0.467, 5.274, 8.8], [3.15, 9.892, 17.806], [8.044, 10.219, 12.941], [4.159, 9.987, 16.458], [6.55, 6.152, 6.285], [5.463, 9.753, 23.699], [7.929, 8.334, 22.357], [2.914, 9.877, 23.812], [8.833, 1.275, 18.224], [8.495, 6.417, 15.876], [0.781, 9.923, 20.131], [9.026, 4.451, 20.255], [10.437, 9.905, 23.856], [9.765, 1.33, 23.503], [6.283, 8.423, 17.822], [0.162, 8.153, 21.817], [3.372, 6.691, 16.395], [9.532, 4.668, 23.37], [7.429, 10.214, 15.974], [7.222, 3.528, 19.62], [9.248, 6.505, 20.189], [6.229, 1.38, 17.921], [0.135, 4.732, 21.705], [3.025, 6.534, 23.74], [7.953, 4.482, 22.186], [7.743, 3.024, 17.536], [0.529, 2.993, 23.649], [8.398, 6.36, 23.83], [6.685, 9.938, 22.13], [4.336, 6.268, 19.166], [6.306, 4.562, 17.45], [5.412, 4.85, 21.708], [9.932, 5.498, 16.788], [5.493, 1.278, 21.894], [5.45, 7.928, 19.571], [4.168, 8.217, 23.251], [1.858, 2.989, 22.124], [2.574, 2.688, 18.361], [2.681, 8.244, 21.837], [1.57, 9.94, 22.206], [10.063, 8.918, 15.321], [4.22, 1.03, 23.503], [10.493, 1.295, 19.66], [6.679, 6.438, 20.201], [9.59, 8.009, 23.408], [0.338, 6.42, 23.712], [5.349, 8.316, 21.579], [2.759, 4.782, 21.896], [6.476, 10.014, 19.992], [5.746, 1.721, 24.511], [3.012, 4.583, 15.708], [6.796, 2.45, 15.635], [8.616, 2.94, 24.212], [6.894, 6.309, 22.313], [10.399, 7.962, 19.596], [8.004, 0.85, 22.782], [1.513, 2.672, 20.093], [4.288, 4.918, 23.405], [5.602, 4.705, 19.478], [9.183, 9.158, 18.441], [9.355, 2.554, 20.646], [1.6, 6.785, 20.079], [3.444, 2.994, 23.574], [0.939, 1.611, 17.804], [8.799, 3.889, 15.925], [0.916, 4.861, 15.666], [5.517, 6.746, 23.687], [2.698, 1.126, 21.982], [1.652, 6.444, 22.142], [7.881, 1.119, 14.395], [0.289, 1.088, 21.904], [5.976, 4.273, 24.191], [4.289, 3.162, 19.528], [2.495, 6.636, 18.276], [3.473, 0.729, 18.691], [7.517, 10.14, 18.011], [6.806, 2.787, 23.272], [6.072, 7.327, 12.126], [4.619, 4.997, 14.592], [3.586, 2.725, 16.503], [3.641, 8.579, 18.656], [8.632, 7.845, 12.333], [4.945, 8.005, 16.152], [5.072, 1.35, 15.939], [9.4, 4.254, 18.312], [6.79, 5.047, 15.166], [9.741, 1.301, 15.112], [2.417, 4.654, 17.864], [2.433, 3.563, 14.077], [0.063, 3.262, 14.348], [0.033, 10.449, 16.549], [5.246, 1.343, 19.772], [8.202, 8.315, 15.068], [1.689, 9.51, 17.345], [10.169, 4.602, 12.763], [3.999, 4.022, 12.728], [0.468, 6.931, 17.843]]}, "structure_after_r2SCAN": {"cell_angstrom": [10.5, 10.5, 30.0], "elements": "Si Si O O Si O Si O Si Si O O O O O O Si O O Si O O Si O O O O O Si O O O O Si O O Si Si O O Si O Si Si O O Si Si O O O O O O Si O O O O O O O Si O O Si O Si Si O O Si O O O O O O Hf O Hf O O O Hf O O O O O O O Hf O O Hf O O O Hf O Hf Hf Hf Hf O Hf O Hf Hf O Hf O O O O O Hf O O Hf Hf O O Hf Hf O O O O O O O O O Hf Hf O O O Hf O Hf Hf O O O O O In In O Ho O O O Ho In In In O O In O", "tags": "01010000111000011101111001001111111001100001110001010110001110011110111022211112211121111122122211112122122121122121211221212111121112221121111211111111111111111111", "positions_angstrom": [[4.026, 0.804, 6.458], [7.492, 3.645, 12.21], [7.85, 9.579, 5.612], [7.785, 6.5, 10.231], [6.425, 9.243, 6.37], [7.815, 1.216, 8.826], [9.622, 6.257, 6.287], [5.628, 2.714, 9.105], [4.978, 8.081, 11.096], [2.326, 1.671, 11.452], [1.897, 5.434, 11.758], [0.784, 2.546, 5.767], [5.471, 4.987, 5.818], [0.204, 5.222, 5.587], [9.85, 6.064, 7.906], [5.545, 7.813, 9.594], [6.867, 2.047, 9.898], [1.805, 9.743, 9.633], [6.724, 6.075, 7.879], [6.403, 6.444, 9.374], [0.009, 4.446, 10.102], [2.263, 1.771, 9.835], [0.678, 4.344, 11.584], [9.876, 7.841, 5.94], [8.093, 5.905, 5.778], [4.726, 9.598, 11.626], [2.8, 4.302, 5.706], [1.184, 4.244, 7.78], [7.556, 6.699, 11.816], [6.261, 1.078, 11.061], [1.538, 6.404, 9.386], [10.11, 9.928, 11.254], [8.456, 2.703, 13.114], [4.675, 4.009, 9.43], [5.599, 5.209, 10.013], [3.598, 0.368, 7.991], [8.024, 10.09, 8.735], [2.094, 6.78, 10.876], [6.407, 7.339, 14.691], [4.524, 2.376, 6.302], [1.084, 0.961, 6.07], [5.212, 10.276, 5.986], [9.383, 9.387, 6.182], [8.678, 9.355, 11.66], [7.654, 5.282, 12.609], [3.624, 3.826, 10.619], [1.238, 4.073, 6.168], [2.177, 0.593, 8.78], [4.113, 4.438, 7.959], [1.847, 0.222, 12.018], [6.049, 7.687, 5.971], [3.623, 7.209, 11.109], [2.629, 0.649, 5.59], [7.938, 9.419, 10.215], [5.151, 0.609, 12.155], [6.734, 9.429, 7.972], [9.28, 9.691, 7.787], [1.032, 0.646, 7.658], [7.716, 3.229, 10.648], [1.236, 2.8, 11.887], [1.276, 8.021, 11.523], [10.432, 10.447, 5.489], [4.257, 4.004, 6.402], [5.637, 0.67, 13.707], [6.011, 3.398, 12.744], [1.159, 9.567, 11.112], [3.852, 1.654, 12.062], [0.467, 5.274, 8.8], [3.185, 9.851, 17.602], [8.024, 10.166, 12.866], [4.208, 9.951, 16.274], [6.55, 6.152, 6.285], [5.44, 9.685, 23.483], [7.906, 8.265, 22.141], [2.891, 9.808, 23.596], [8.841, 1.242, 18.018], [8.511, 6.428, 15.76], [0.801, 9.866, 19.914], [9.005, 4.414, 20.052], [10.414, 9.836, 23.64], [9.742, 1.262, 23.287], [6.304, 8.377, 17.601], [0.14, 8.093, 21.604], [3.387, 6.696, 16.203], [9.509, 4.599, 23.154], [7.481, 10.166, 15.793], [7.22, 3.479, 19.407], [9.248, 6.46, 19.985], [6.244, 1.338, 17.72], [0.116, 4.675, 21.494], [3.002, 6.466, 23.524], [7.93, 4.414, 21.97], [7.776, 2.987, 17.348], [0.506, 2.925, 23.433], [8.375, 6.291, 23.614], [6.662, 9.87, 21.914], [4.354, 6.228, 18.932], [6.324, 4.542, 17.248], [5.396, 4.778, 21.489], [9.951, 5.483, 16.623], [5.47, 1.209, 21.678], [5.477, 7.871, 19.349], [4.145, 8.148, 23.035], [1.835, 2.921, 21.908], [2.576, 2.665, 18.163], [2.658, 8.175, 21.621], [1.547, 9.871, 21.99], [10.121, 8.936, 15.042], [4.197, 0.962, 23.287], [10.499, 1.239, 19.444], [6.687, 6.365, 19.983], [9.567, 7.94, 23.192], [0.315, 6.351, 23.496], [5.326, 8.254, 21.355], [2.736, 4.713, 21.68], [6.493, 9.955, 19.783], [5.723, 1.652, 24.295], [3.036, 4.588, 15.558], [6.834, 2.428, 15.476], [8.593, 2.871, 23.996], [6.871, 6.24, 22.097], [10.403, 7.917, 19.401], [7.981, 0.781, 22.566], [1.511, 2.612, 19.881], [4.265, 4.849, 23.189], [5.592, 4.659, 19.258], [9.198, 9.134, 18.253], [9.375, 2.516, 20.419], [1.6, 6.736, 19.869], [3.421, 2.926, 23.358], [0.961, 1.569, 17.583], [8.829, 3.891, 15.734], [0.944, 4.859, 15.515], [5.494, 6.678, 23.471], [2.675, 1.057, 21.766], [1.629, 6.375, 21.926], [7.917, 1.109, 14.266], [0.261, 1.021, 21.682], [5.953, 4.204, 23.975], [4.287, 3.113, 19.329], [2.503, 6.642, 18.069], [3.478, 0.7, 18.477], [7.531, 10.092, 17.812], [6.782, 2.718, 23.056], [6.082, 7.352, 12.047], [4.668, 5.014, 14.47], [3.626, 2.72, 16.34], [3.676, 8.56, 18.488], [8.655, 7.808, 12.296], [4.977, 7.984, 15.909], [5.082, 1.338, 15.767], [9.416, 4.214, 18.12], [6.839, 5.061, 15.044], [9.764, 1.293, 14.967], [2.439, 4.643, 17.688], [2.476, 3.545, 13.961], [0.081, 3.247, 14.256], [0.098, 10.399, 16.334], [5.252, 1.294, 19.557], [8.266, 8.291, 14.853], [1.745, 9.431, 17.114], [10.157, 4.634, 12.733], [4.056, 4.053, 12.64], [0.482, 6.933, 17.638]]}, "notes_on_the_results": {"known_limit": "Where our DFT code holds a lanthanide's 4f shell in the core, it uses pslibrary's PAW files with an added f projector. That projector was set by agreement with VASP, so a repeat in VASP isn't wholly independent. "}, "run_times": ["melt and quench of 2 cells with the learned potential PET-MAD, 64 runs (164 atoms): 1,989 to 6,169 s each on 4 vCPUs (AMD EPYC, Intel Xeon).", "r²SCAN relaxation in our DFT code, 128 runs (164 atoms): 141 to 1,187 s each on 16 vCPUs (AMD EPYC, Intel Xeon).", "HSE06 single point in our DFT code, 4 runs (164 atoms): 423 to 1,317 s each on 16 vCPUs (AMD EPYC, Intel Xeon)."]}